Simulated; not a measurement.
{"material": "amorphous Sb₃₉Te₆₁", "family": "selector and phase-change alloys", "design": {"base": "Sb", "second": "Te", "second_percent": 61, "third": null, "third_percent": 0, "fourth": null, "fourth_percent": 0}, "nominal_atomic_percent": {"Sb": 39.0, "Te": 61.0}, "method": "One cell of this glass, which learned potentials quenched from the melt and DFT then relaxed. One cell's values scatter about the glass's. The melts were cooled under a load, which was chosen to bring six trial glasses near their measured densities. So fast a quench leaves more disorder than a real glass has, and the composition may really crystallise or unmix. VASP then calculated the cells in r²SCAN+rVV10 at one k-point, without spin. A cell counts as relaxed if no force is over 0.15 eV/Å. A learned potential proposes how the ions follow a strain or a field, and directions in which it slides are pinned. That can leave one cell's modulus a fifth too high. The moduli are Voigt's averages, an upper bound. Neighbours are counted within 0.4 Å of the sum of their covalent radii but not across four-membered rings, and their means are over the atoms. The mean bond length averages each kind of bond's median. The formation energy is from the elements' crystals and molecules, whose runs had their own cutoff and k-meshes, with no correction. The electrons' responses are plain r²SCAN's. The spectrum is of independent electrons on a finer mesh, with the empty bands raised by HSE06's shift. Tauc's line is fitted where α is 100,000 to 400,000 per cm. The index is at 1550 nm, from that spectrum alone. The index leaves out the defects' absorption, below the Tauc gap or under 0.25 eV in r²SCAN. A nearly gapless cell's index can be a fifth from the others'.", "check_against_measurements": {"summary": "Against measurements on chalcogenide films and glasses, this method's mean error, and its root-mean-square error in a change, were: density 3% low and 4% (32 cases, and 1 with no value); Young's modulus 14% low and 20% (32 cases); index 7% high and 11% (18 cases); dielectric constant κ 4% high and 24% (8 cases, and 2 with no value); Tauc gap 22% low and 29% (27 cases). Over amorphous materials of all sorts, they were 1% high and 2% for 50 bond lengths, and 1% high and 13% for 53 coordination numbers. Between like materials the Tauc gap did no better than predicting no change. There were too few cases to judge dielectric constant κ. No formation energy or thermal conductivity was compared.", "properties": {"density": {"bar": "met", "least_change_taken_as_resolved": "10%"}, "Young's modulus": {"bar": "missed, with an error in a change of 20%, against a bar of 13% and 44% for predicting no change", "least_change_taken_as_resolved": "22%"}, "refractive index": {"bar": "missed, with an error in a change of 11%, against a bar of 3.5% and 22% for predicting no change", "least_change_taken_as_resolved": "13%"}, "mean bond length": {"bar": "missed, with an error in a change of 2.7% among films, against a bar of 2% and 22% for predicting no change", "least_change_taken_as_resolved": "4%"}, "mean coordination number": {"bar": "missed, with an error in a change of 13% (15% among films), against a bar of 10% and 69% for predicting no change", "least_change_taken_as_resolved": "17%"}}, "failed": {"Tauc gap, between like materials": "an error in a change of 29%, against a bar of 9% and 24% for predicting no change"}}, "atoms_in_the_cell": {"Sb": 40, "Te": 62}, "density_g_per_cm3": 5.823, "youngs_modulus_gpa": 19.664, "mean_coordination": 2.686, "mean_bond_length_angstrom": 2.897, "formation_energy_ev_per_atom": 0.002, "bulk_modulus_gpa": 17.465, "shear_modulus_gpa": 7.492, "failures": [], "structure_from_the_learned_potential": {"cubic_cell_side_angstrom": 15.121, "positions_angstrom": {"Sb": [[13.398, 11.502, 3.48], [1.173, 2.352, 4.427], [5.462, 1.692, 7.039], [10.045, 8.909, 12.038], [4.083, 8.679, 9.938], [4.519, 12.825, 7.189], [9.786, 9.481, 9.177], [9.301, 7.047, 3.539], [6.743, 12.708, 13.054], [12.415, 2.725, 4.785], [1.858, 8.495, 15.119], [13.316, 9.319, 14.377], [14.593, 12.593, 10.187], [6.913, 9.081, 6.342], [0.472, 8.943, 6.225], [8.649, 3.3, 5.35], [5.399, 3.456, 2.688], [13.819, 1.985, 10.722], [11.67, 8.333, 5.865], [10.54, 3.866, 9.168], [9.282, 11.224, 3.469], [6.153, 14.483, 10.228], [5.506, 8.956, 13.639], [11.959, 5.135, 12.51], [2.68, 4.52, 14.692], [10.91, 13.561, 11.782], [1.833, 5.883, 7.621], [14.585, 1.618, 1.099], [2.914, 12.573, 14.869], [5.171, 1.105, 14.264], [8.244, 4.135, 13.92], [0.685, 13.195, 5.922], [0.094, 6.03, 12.114], [9.593, 7.348, 0.663], [5.009, 4.41, 10.01], [0.995, 1.296, 8.867], [1.886, 6.318, 3.602], [11.291, 14.751, 2.122], [3.914, 14.482, 3.307], [2.415, 10.535, 3.598]], "Te": [[7.675, 10.545, 14.581], [13.263, 4.682, 9.543], [7.418, 2.273, 0.851], [11.406, 13.117, 4.677], [7.296, 3.559, 8.186], [10.744, 2.645, 11.969], [3.589, 8.193, 4.9], [12.855, 8.747, 11.674], [4.211, 1.608, 9.794], [5.199, 12.152, 4.516], [11.481, 9.605, 2.617], [8.151, 7.263, 8.088], [11.179, 11.763, 14.09], [0.263, 8.925, 2.504], [10.79, 4.792, 0.136], [14.159, 14.4, 7.957], [1.985, 11.423, 7.655], [8.739, 13.678, 1.524], [1.439, 13.321, 2.157], [7.392, 9.014, 2.901], [0.573, 10.566, 13.502], [7.205, 14.621, 7.55], [14.636, 4.083, 2.573], [13.848, 14.349, 12.233], [7.599, 1.274, 11.637], [0.063, 3.244, 12.963], [11.962, 7.816, 8.617], [0.741, 8.162, 8.957], [13.118, 12.888, 0.676], [4.961, 3.869, 13.181], [5.865, 10.62, 8.593], [10.19, 2.531, 2.974], [8.721, 14.776, 13.954], [14.518, 6.628, 14.861], [1.97, 4.328, 9.942], [2.695, 0.134, 6.097], [2.393, 15.111, 13.106], [11.678, 12.059, 9.512], [11.094, 1.115, 8.85], [2.785, 6.923, 12.607], [10.561, 0.962, 6.134], [7.036, 5.508, 4.261], [9.518, 6.166, 11.523], [3.177, 1.926, 1.129], [3.407, 4.175, 5.074], [13.994, 0.322, 3.608], [10.863, 4.909, 6.231], [3.826, 6.298, 1.51], [13.295, 10.659, 6.434], [2.309, 13.791, 10.606], [4.178, 11.065, 12.227], [12.089, 1.444, 14.957], [9.123, 10.86, 6.327], [8.368, 12.283, 10.77], [6.425, 1.2, 4.148], [5.359, 13.66, 0.825], [7.056, 6.379, 0.047], [4.021, 10.201, 1.296], [6.511, 7.852, 11.211], [13.951, 6.663, 5.467], [4.6, 6.572, 7.94], [14.868, 3.049, 6.812]]}}, "structure_relaxed_by_dft": {"cubic_cell_side_angstrom": 15.389, "positions_angstrom": {"Sb": [[13.655, 11.529, 3.695], [1.156, 2.442, 4.431], [5.361, 1.757, 7.552], [10.222, 9.106, 12.305], [4.254, 9.237, 10.091], [4.462, 13.101, 7.215], [10.142, 9.722, 9.403], [9.443, 7.28, 3.501], [6.969, 12.742, 13.302], [12.529, 2.84, 4.845], [1.861, 8.691, 15.365], [13.543, 9.545, 14.725], [15.1, 12.938, 10.604], [7.24, 9.207, 6.534], [0.431, 8.962, 6.327], [8.607, 3.391, 5.263], [5.418, 3.524, 2.667], [14.092, 2.175, 10.794], [11.81, 7.855, 6.155], [10.631, 3.955, 9.445], [9.573, 11.502, 3.736], [6.3, 14.493, 10.456], [5.452, 9.088, 13.894], [12.003, 5.161, 12.914], [2.834, 4.757, 14.757], [11.192, 13.529, 11.893], [2.074, 6.033, 7.587], [14.839, 1.655, 1.084], [2.912, 12.894, 15.171], [5.159, 1.199, 14.563], [8.112, 4.192, 14.229], [0.556, 13.412, 6.131], [15.369, 6.146, 12.341], [9.781, 7.37, 0.596], [5.381, 5.134, 9.967], [0.9, 1.358, 8.871], [2.029, 6.458, 3.579], [11.495, 14.918, 2.252], [3.956, 14.736, 3.266], [2.423, 10.668, 3.636]], "Te": [[7.677, 10.568, 14.9], [13.385, 4.752, 9.641], [7.495, 2.189, 0.767], [11.827, 13.35, 4.841], [7.223, 3.807, 8.117], [10.85, 2.716, 12.156], [3.819, 8.361, 4.733], [13.017, 8.968, 12.032], [4.702, 1.509, 10.359], [5.183, 12.401, 4.55], [11.6, 9.853, 2.673], [8.379, 7.469, 8.411], [11.452, 11.896, 14.464], [0.328, 9.038, 2.423], [10.839, 4.739, 0.213], [14.384, 14.629, 8.246], [2.015, 11.603, 7.761], [8.955, 13.538, 1.776], [1.487, 13.631, 2.173], [7.62, 9.354, 3.013], [0.523, 10.823, 13.868], [7.222, 14.991, 7.773], [15.053, 4.154, 2.587], [13.968, 14.618, 12.485], [7.669, 0.892, 12.176], [0.266, 3.336, 12.91], [12.29, 7.902, 8.919], [0.786, 8.143, 9.025], [13.286, 13.127, 0.732], [5.149, 4.043, 13.3], [6.029, 10.951, 8.553], [10.324, 2.652, 3.021], [8.983, 14.674, 14.204], [14.853, 6.747, 15.071], [2.706, 4.149, 9.593], [2.603, 15.369, 6.083], [2.223, 0.02, 13.454], [12.024, 12.123, 9.583], [11.132, 1.211, 8.974], [2.696, 6.931, 12.665], [10.717, 1.066, 6.232], [7.187, 5.693, 4.217], [9.655, 6.363, 11.885], [3.239, 2.09, 1.151], [3.477, 4.267, 4.928], [14.173, 0.436, 3.626], [10.901, 4.979, 6.388], [3.883, 6.473, 1.401], [13.502, 10.591, 6.483], [2.305, 14.195, 10.949], [4.197, 11.226, 12.426], [12.353, 1.566, 15.297], [9.459, 10.984, 6.686], [8.534, 12.218, 10.967], [6.377, 1.41, 4.329], [5.415, 13.993, 0.775], [7.151, 6.545, 0.097], [4.022, 10.469, 1.34], [6.493, 8.096, 11.439], [14.267, 6.662, 5.482], [4.728, 7.049, 7.921], [15.21, 3.186, 6.892]]}}, "run_times": ["melt and quench on a learned NEP in LAMMPS, and an anneal on PET-MAD-S 1.6, 6 runs (98 to 102 atoms): 1,410 to 1,587 s each on 4 vCPUs (AMD EPYC).", "r²SCAN+rVV10 relaxation in VASP, 6 runs (98 to 102 atoms): 662 to 2,867 s each on 16 vCPUs (AMD EPYC, Intel Xeon).", "r²SCAN response to a field in VASP, with no result, 3 runs: 54 to 8,787 s each on 16 vCPUs (AMD EPYC, Intel Xeon).", "r²SCAN+rVV10 elastic constants in VASP, 6 runs (98 to 102 atoms): 839 to 1,548 s each on 16 vCPUs (AMD EPYC, Intel Xeon).", "HSE06 levels in VASP, 4 runs (98 to 102 atoms): 148 to 190 s each on 16 vCPUs (AMD EPYC, Intel Xeon).", "r²SCAN optical spectrum in VASP, 4 runs (98 to 102 atoms): 566 to 1,087 s each on 16 vCPUs (AMD EPYC).", "r²SCAN response to a field in VASP (102 atoms): 5,180 s on 16 vCPUs (Intel Xeon)."]}